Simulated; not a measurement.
{"formula": "LaBr3", "space_group": "P6_3/m", "property": "relaxed structure and ground state", "method": {"name": "rVV10", "program": "VASP 6.6.1", "in_general": "The crystal is relaxed with density functional theory in VASP, a plane-wave PAW code, using rVV10, a nonlocal van der Waals functional, with spin. DFT starts from a learned potential's guess (PET-MAD or PET-OMat) where that lies near the starting structure, and from the starting structure too where the guess goes far. A few collinear magnetic orders are tried wherever a moment survives, and the relaxation keeps the starting symmetry unless such an order lowers it. All this is at 0 K, for perfectly ordered crystals, without zero-point energy, spin–orbit coupling or a Hubbard U. VASP gives the energies, forces and stresses, and our own optimiser moves the atoms and the cell, with the stress corrected for the finite cutoff."}, "values": {"volume_Å3_per_atom": 31.74, "density_g_per_cm3": 4.95, "formation_energy_eV_per_atom": -2.044, "band_gap_eV": 2.98, "least_direct_gap_eV": 2.99, "magnetic_order": "none"}, "structure": {"cell": {"a": 8.013, "c": 4.566}, "sites": [["La", "2c", "1/3", "2/3", 0.25], ["Br", "6h", 0.3809, 0.085, 0.25]], "relaxed_in": "rVV10", "starting_structure": "a measured one from the Crystallography Open Database", "before_relaxation": {"space_group": "P6_3/m", "cell": {"a": 7.965, "c": 4.512}, "sites": [["La", "2c", "1/3", "2/3", 0.25], ["Br", "6h", 0.3851, 0.0863, 0.25]]}}, "measured": ["Measured at an unlisted temperature: a = 7.965 Å and c = 4.512 Å (Krämer et al., Zeitschrift für anorganische und allgemeine Chemie 575, 61, 1989; COD 1540318). The relaxed volume is 2.4% larger. In the measured cell, the relaxed fractional coordinates put every atom within 0.03 Å of its measured place."], "notes_on_the_results": {"notes": ["Relaxed LaBr₃: space group P6_3/m, 8 atoms in the primitive cell, 31.74 Å³ per atom, 4.95 g/cm³", "Neighbours: La has 9 Br (6 at 3.14 and 3 at 3.18 Å) [LaBr₉ tricapped trigonal prism]. Br has 3 La (2 at 3.14 and 1 at 3.18 Å).", "Formation energy: −2.044 eV per atom, from double hcp La (space group P6_3/mmc) and solid Br₂ (space group Cmce).", "Magnetism: no moments survive from a start with parallel spins.", "Band gap (rVV10): 2.98 eV, indirect, from Γ to A. The least direct gap is 2.99 eV, at Γ."]}, "run_times": {"this_calculation": ["VASP, rVV10 single point, 2 runs (8 atoms): 49 s (36 k-points, spin-polarised, light settings) and 50 s (112 k-points) on 16 vCPUs.", "The learned potential PET-OMat, finite-difference Hessian to precondition DFT's relaxation (8 atoms): 9 s on 4 vCPUs (AMD EPYC).", "VASP, rVV10 relaxation (8 atoms, 36 k-points, 4 steps): 2.2 min on 16 vCPUs (AMD EPYC).", "VASP, rVV10 single point with band energies (8 atoms, 45 k-points, bands at 70 k-points): 99 s on 16 vCPUs (AMD EPYC).", "Together these used 88 vCPU-minutes."]}}